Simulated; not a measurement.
{"title": "Diffusion of Zn through Ti₂AlN, by Al vacancies", "series": ["Guests in Ti₂AlN, on the Al site", "Zn in conducting nitrides, on a metal's site"], "method": "Plane-wave PAW DFT in our DFT code, in a neutral periodic cell of the ideal crystal, of fixed size, at 0 K, with no zero-point energy or spin–orbit coupling. The learned potential PET-OMat-S 1.0 proposed starting structures, and gives none of the values. r²SCAN relaxed them with quicker settings: a 2×2×2 k-mesh, a smearing of 0.2 eV, coarser grids, larger cores for a host's late metals, and plane waves that fade out around 390 eV. r²SCAN's energies are single points at those structures, on a 6×6×5 mesh (interpolated from a coarser one) with that cutoff at 510 eV and a search for lower electronic and magnetic states, and are extrapolated from a smearing of 0.1 eV to none. PBEsol, RPBE and optB86b-vdW gave single points on the coarse mesh, with spin only where r²SCAN has moments and with those structures stretched to each one's own lattice, and take r²SCAN's correction for the mesh.", "search": "The potential found 10 forms and tried 37 paths between them. r²SCAN then made 10 relaxations, screened the saddles that could matter by single points, and made 4 climbing-image elastic bands, from bent starts. No saddle's vibrations were calculated. The search allows one vacancy, within 5.9 Å of the guest, and at most one host atom on a wrong site, so it leaves out clusters of vacancies. This is diffusion through the perfect lattice, while in a real film grain boundaries are often much faster.", "definitions": "The migration barrier is the highest saddle of the lowest path found on which the guest can travel without end, over the defect's lowest form. The pair has to travel as a whole, so the vacancy must also get round the guest, or leave it and come back. A binding energy is positive where the two attract. The activation energies are the highest saddle over the lone guest on its site, with and without the cost of making the vacancy, and hold at low temperature while few guests are paired. But where a vacancy costs less than the binding energy, most guests on these sites are paired in equilibrium, so the one with equilibrium vacancies counts from the pair, and equals the migration barrier. Clusters aren't allowed for. A guest that prefers another sort of site has to pay that difference too. A removed host atom joins its own pure element (hexagonal close-packed Ti; face-centred cubic Al; N₂ gas), so energies for different sites aren't for one equilibrium. A relaxation volume is by how much the defect would swell the crystal at a fixed shape (which the bulk modulus also assumes), and directions are on the conventional cell's three axes.", "known_errors": "Against measurements, the main method's activation energies with equilibrium vacancies, taken at a pure element's chemical potential or midway between the two and not at these records' narrower limits, were 51% off on average (2.25 eV, and at worst 101% too high, for Mo in MoSi₂) for 10 cases in TiC, ZrC, NbC, NiAl, MoSi₂, TiSi₂, CoSi₂ and TiN, and 9 were too high. That misses our mark for the values. The other functionals erred alike. The cell's size and the search's limits explain a part. The rest, which wasn't tested, is probably that real samples are off stoichiometry, and diffuse by clusters of defects or along boundaries. So diffusion in a real film may be many decades faster. The barrier wasn't checked apart from the other terms. In tests, a final mesh 1.6 times as dense moved 9 barriers by 0.01 eV on average (0.4% of their size, and 0.03 eV at most), and 21 vacancies' formation energies by 0.03 eV on average (1.4% of their size, and 0.13 eV at most). Cells of twice the size moved 14 barriers by 0.09 eV on average (3.0% of their size, and 0.39 eV at most), and 12 vacancies' formation energies by 0.07 eV on average (2.3% of their size, and 0.29 eV at most). VASP in our DFT code's place moved 7 barriers by 0.01 eV on average (0.3% of their size, and 0.02 eV at most), and 4 vacancies' formation energies by 0.01 eV on average (0.3% of their size, and 0.02 eV at most). The search can miss a lower path or form. Of 53 routes that a test searched again, twice as hard and with other potentials, 4 ended with a saddle or a resting form over 0.1 eV lower, and 2 with one that much higher, by up to 23% of the barrier. Binding energies are less sure in proportion. The denser mesh moved 7 of them by 0.03 eV on average (9% of their size, and 0.06 eV at most), and the larger cells moved 10 by 0.04 eV (10%, and 0.14 eV at most).", "host": {"name": "Ti₂AlN", "structure": "layered MAX phase", "space_group": "P6_3/mmc (194)", "r²SCAN lattice constants, Å": [2.977, 2.977, 13.621], "r²SCAN bulk modulus, GPa": 167, "supercell": "128 sites, at least 11.91 Å from their images", "formation energy, eV per atom": {"r²SCAN": -1.3, "PBEsol": -1.29, "RPBE": -1.07, "optB86b-vdW": -1.28}, "r²SCAN mean Bader charges, e": {"Ti": 1.36, "Al": -0.84, "N": -1.88}}, "values": {"migration barrier, eV": {"r²SCAN": 0.76, "PBEsol": 0.74, "RPBE": 0.68, "optB86b-vdW": 0.7}, "vacancy's formation energy, eV": {"against pure Al": {"r²SCAN": 3.28, "PBEsol": 3.17, "RPBE": 2.95, "optB86b-vdW": 3.13}}, "activation energy with equilibrium vacancies, eV": {"against pure Al": {"r²SCAN": 4.05, "PBEsol": 3.96, "RPBE": 3.66, "optB86b-vdW": 3.87}}, "binding energy of the lowest pair, eV": {"r²SCAN": -0.01, "PBEsol": -0.05, "RPBE": -0.03, "optB86b-vdW": -0.04}, "activation energy at a fixed concentration of vacancies, eV": {"r²SCAN": 0.77, "PBEsol": 0.79, "RPBE": 0.72, "optB86b-vdW": 0.74}, "r²SCAN binding energy of a pair 5.16 Å apart, partly with the quicker settings, eV": -0.01, "the path's highest hop that moves the guest": {"in which": "the guest moves 2.98 Å", "its top over the lowest pair, eV": {"r²SCAN": 0.7, "PBEsol": 0.67, "RPBE": 0.61, "optB86b-vdW": 0.64}}, "directions": "That barrier is for travel within the (0 0 1) plane or any equivalent. No way in all three dimensions was established. A vacancy that goes further than 5.9 Å from the guest wasn't tried, and might open more directions at that barrier.", "agreement": "r²SCAN, PBEsol, RPBE and optB86b-vdW put the migration barrier from 0.68 to 0.76 eV, a spread of 11% of r²SCAN's value."}, "rates": {"about": "Each is log₁₀ of a rate in s⁻¹, as ν exp(−E/kT) with that functional's energy. ν is 3.9 THz, the frequency in a sine-shaped well of the limiting hop's r²SCAN height, length and mass. That leaves out the entropy and the number of equivalent hops, which can add two or more decades, and an error of 0.1 eV is 0.75 decades at 400 °C.", "one pair's passages over the highest saddle": {"100 °C": {"r²SCAN": 2.3, "PBEsol": 2.6, "RPBE": 3.4, "optB86b-vdW": 3.2}, "400 °C": {"r²SCAN": 6.9, "PBEsol": 7.1, "RPBE": 7.5, "optB86b-vdW": 7.4}, "800 °C": {"r²SCAN": 9.0, "PBEsol": 9.1, "RPBE": 9.4, "optB86b-vdW": 9.3}}}, "the lowest form, in r²SCAN": {"form": "The guest is on a site of Al, 0.01 Å from its centre. Empty site: Al (3.0 Å from the guest).", "guest's nearest atoms' distances, Å": {"Ti": [2.82, 2.82, 2.82, 2.82, 2.83, 2.83], "Al": [2.92, 2.95, 2.96, 2.97, 2.97]}, "guest's Bader charge, e": -1.1, "guest's Bader volume, Å³": 21.8, "guest's moment, μB": 0.01, "relaxation volume, Å³": -0.3, "atoms around the guest (x y z from it, Å)": "Ti 1.48 -0.85 2.24; Ti 1.49 -0.85 -2.24; Ti -1.49 -0.86 2.24; Ti -1.49 -0.86 -2.24; Ti 0.00 1.73 2.24; Ti 0.00 1.73 -2.24; Al 1.42 -2.55 0.00; Al 2.95 0.01 0.00; Al 1.48 2.57 0.00; Al -1.49 2.57 0.00; Al -2.97 0.00 0.00"}, "the highest saddle, in r²SCAN": {"on a hop in which": "an atom of Al moves 2.93 Å", "that atom's nearest atoms' distances, Å": {"Al": [2.55, 2.78], "Ti": [2.63, 2.63, 2.99, 2.99, 3.02, 3.02]}, "guest's nearest atoms' distances, Å": {"Ti": [2.81, 2.81, 2.83, 2.83, 2.83, 2.83], "Al": [2.92, 2.94, 2.96, 3.01, 3.01]}, "guest's moment, μB": 0.0, "relaxation volume, Å³": 2.2, "atoms around the guest (x y z from it, Å)": "Ti 1.47 -0.85 2.24; Ti 1.47 -0.85 -2.24; Ti -0.03 1.73 2.24; Ti -0.03 1.73 -2.24; Ti -1.54 -0.86 2.21; Ti -1.54 -0.86 -2.21; Al 1.42 -2.55 0.00; Al 2.94 0.00 0.00; Al 1.47 2.57 0.00; Al -2.99 0.27 0.00; Al -1.48 2.62 0.00"}, "path": {"about": "Energies here are r²SCAN's with the quicker settings, over form A, which is the lowest with the final ones. These hops can be repeated without end, and each round advances the guest by 2.58 Å along [1 2 0] on average.", "forms": {"A": {"energy, eV": 0.0, "form": "The guest is on a site of Al, 0.01 Å from its centre. Empty site: Al (3.0 Å from the guest)."}, "B": {"energy, eV": 0.0, "form": "The guest is on a site of Al, 0.0 Å from its centre. Empty site: Al (5.2 Å from the guest)."}}, "hops": [{"from": "A", "to": "B", "in which": "an atom of Al moves 2.93 Å", "top, eV": 0.74}, {"from": "B", "to": "A", "in which": "an atom of Al moves 2.93 Å", "top, eV": 0.74}, {"from": "A", "to": "A", "in which": "an atom of Al moves 2.87 Å", "top, eV": 0.56}, {"from": "A", "to": "A", "in which": "the guest moves 2.98 Å", "top, eV": 0.67}]}, "run_times": ["r²SCAN relaxation of the perfect supercell, in our DFT code (128 atoms): 70 s on 16 vCPUs (AMD EPYC).", "r²SCAN single points at the full cutoff, on the fine mesh with a search for lower electronic states, and on the coarse mesh, in our DFT code, 2 runs (127 to 128 atoms): 373 to 1,413 s each on 32 vCPUs (AMD EPYC).", "single points in PBEsol, RPBE, optB86b-vdW, in our DFT code, 2 runs (127 to 128 atoms): 147 to 1,229 s each on 8 vCPUs (AMD EPYC).", "relaxations of a reference crystal or molecule in each functional, in our DFT code, 10 runs (1 to 8 atoms): 6 to 39 s each on 8 vCPUs (AMD EPYC, Intel Xeon).", "a search for forms and paths with the learned potential PET-OMat-S 1.0, which only proposes structures (127 atoms): 469 s on 8 vCPUs (Intel Xeon).", "a stretch of the search for the lowest path, which is many r²SCAN relaxations and elastic bands, in our DFT code (127 atoms): 131 s on one H100.", "r²SCAN single points at the full cutoff, on the fine mesh with a search for lower electronic states, and on the coarse mesh, in our DFT code, 6 runs (127 to 128 atoms): 38 to 109 s each on one H100.", "single points in PBEsol, RPBE, optB86b-vdW, in our DFT code, 2 runs (127 to 128 atoms): 14 to 62 s each on one H100.", "a search for single sites' forms with the learned potential PET-OMat-S 1.0, which only proposes structures, 2 runs (127 to 128 atoms): 54 to 326 s each on 4 vCPUs (AMD EPYC, Intel Xeon).", "r²SCAN relaxations of one site, in our DFT code, 2 runs (127 to 128 atoms): 107 to 142 s each on 8 vCPUs (AMD EPYC, AMD EPYC 9755)."]}